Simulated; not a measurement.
{"formula": "V5Fe6Ni", "space_group": "Immm", "property": "Bader charges", "method": {"name": "r²SCAN, with Bader's analysis of the density", "program": "our DFT code", "known_error": "In our tests on over 100 crystals, our DFT code's and VASP's mean charges of an element differed by 0.01 e in the median, and by about 0.3 e at most, in perchlorates, where our DFT code's match a calculation with all the electrons."}, "notes": ["Sites are numbered by element in the order of the structure's list, and are given only where an element's atoms differ by 0.05 e or more.", "A Bader charge is not an oxidation state: in a salt it's usually smaller, and in an alloy it also counts how the atoms share the space.", "Our own script averages the atoms' charges, and gives any maximum of the density on a bond between two like atoms of a non-metal or metalloid to those atoms.", "Electrons between the atoms, as in an electride, count as an atom's unless the density has a maximum there.", "The remaining notes are on the crystal's structure and ground state.", "r²SCAN puts the magnetic metals Cr, Fe and Co too low in energy beside many of their compounds, so one that has been made can seem unstable, most of all where that element is among its competing phases.", "r²SCAN can give a metal moments that are too large, or that the real one lacks, and can choose the wrong order."], "values": {"mean_charges_e": {"V": 0.82, "Fe": -0.59, "Ni": -0.54}, "charges_of_unlike_sites_e": {"Fe1": -0.51, "Fe2": -0.64}, "mean_basin_volumes_Å3": {"V": 10.5, "Fe": 13.9, "Ni": 13.2}}, "structure": {"cell": {"a": 4.112, "b": 5.852, "c": 12.392}, "sites": [["V", "2a", 0, 0, 0], ["V", "4i", 0, 0, 0.3408], ["V", "4j", 0.5, 0, 0.1686], ["Fe", "4h", 0, 0.2565, 0.5], ["Fe", "8l", 0, 0.2479, 0.1681], ["Ni", "2d", 0.5, 0, 0.5]], "relaxed_in": "r²SCAN", "starting_structure": "a calculated one from the Alexandria database"}, "ground_state": {"method": "r²SCAN", "program": "our DFT code", "energy_above_hull_meV_per_atom": 100, "magnetic_order": "ferrimagnetic"}, "run_times": {"this_property": ["Our DFT code, r²SCAN single point with Bader charges (12 atoms, 576 k-points, spin-polarised): 65 s on 16 vCPUs (AMD EPYC)."]}}